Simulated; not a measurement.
{"fragment": "O", "formula": "O", "covered_by": "O*, 9 in the cell, or 8.0 a nm²", "face": "Mo(110)", "about": "Part of a network of reactions for the thermal atomic layer deposition of Mo on itself. The slab was cut from the crystal at rev-vdW-DF2's lattice (a = 3.149 Å), and is 6.7 Å thick, with its lowest 50% of atoms held. In rev-vdW-DF2's tests of this slab with Cl, CO and an adatom, a finer k-mesh than the energies' moved an energy of adsorption by up to 0.03 eV (1.5%), a wider cell (where the site was the same) by 0.02 eV (0.8%), and more held layers by 0.02 eV (0.9%), where the percentages are of those energies' mean size. ", "method": "Plane-wave PAW DFT in our DFT code. rev-vdW-DF2 made the structures and vibrations, from starts that learned potentials proposed, and r²SCAN+rVV10, optB88-vdW and RPBE are single points on those structures. optB88-vdW is close kin to rev-vdW-DF2, so their agreement shows little. RPBE has no dispersion, so it binds large fragments too weakly, to the slab and to each other. A star marks what is adsorbed. Energies are electronic, with no zero-point energy unless they say so. PET-MAD ran with D3 dispersion. The slab is Mo64, with its lowest 32 atoms held, in a cell of 1.12 nm² by 20 Å, with a dipole correction. Its k-mesh is 2×2 shifted for structures and 3×3 for energies, which are extrapolated from a Gaussian smearing of 0.2 eV. Each energy had a search for lower electronic states. rev-vdW-DF2's also tested for a magnet, and the other methods have spin only where it found one. In a bond or a structure the slab's atoms are marked (s) and the layer's (l), and z is from the slab's highest atom under the layer alone. Atoms count as bonded within 1.22 times the sum of their covalent radii plus 0.1 Å, and hollows of different stacking aren't told apart. Wavenumbers are with the slab held still, so by the reduced mass the stretch of a bond to one of its atoms is too low, by up to about half where that atom is much the lighter. The layer is held still too, so the stretch of a heavy atom's bond to one of its light atoms can be several times too low. The layer's copies are spectators, and whatever the equation names is added to them. Every structure has that same count, which stay whole on the slab but are arranged anew, and its energy is taken against the layer alone, as its own search arranged it, which needn't be the lowest way. What is added can squeeze the spectators into the rest of a small cell, which can cost more than on a wide face at this coverage. Only a metal atom that is added, bare or in a complex, may bond to spectators, and not if one of its ligands is their like. Any other bond to one counts as another species, and so as another step. Whether such a layer would form, or last at a process's temperature, isn't tested here.", "the_layer_alone_in_rev-vdW-DF2": {"copies_by_their_bonds": {"O to 3 Mo": 9}}, "known_errors": ["Against 9 binding energies of H, O and small molecules on Ru, Rh and Ir, derived from measurements, the mean absolute error was 0.33 eV (29% of the mean size) in rev-vdW-DF2, 0.49 (43%) in r²SCAN+rVV10, 0.33 (29%) in optB88-vdW and 0.29 (25%) in RPBE. In rev-vdW-DF2, all of them were too strong. RPBE's error is mostly that of NH₃ and two alkanes, which it binds too weakly or not at all. In rev-vdW-DF2, 7 differences between them of over 0.2 eV (0.61 on average) were 25% off, and 100% had the right sign. So rev-vdW-DF2 missed our pass mark (0.2 eV and 25%, with differences under 50% off and 85% right in sign). Trends between faces are barely tested. No measured case had a halogen, a precursor or a large ligand, or was on Mo or a compound.", "That check is of clean faces. Among spectators only two values were checked, water's binding among O on Ru and CO's barrier to burning among O on Rh (with 0.44 of a layer, against the measured 0.5), and the mean absolute error was 0.18 eV (20% of the mean size) in rev-vdW-DF2, 0.33 (37%) in r²SCAN+rVV10, 0.18 (21%) in optB88-vdW and 0.27 (30%) in RPBE. These are too few for a pass.", "A lower arrangement may exist. A fragment that is no step's reactant has seldom had such a start.", "Of 161 random states and tops on covered faces, a search twice as long from another seed found one lower by over 0.1 eV for 29 (18%), by 1.12 eV at most, and only a higher one for 25. It found one for 1 of the 2 that had none.", "In 14 random cases with no spin in the narrower cells, VASP's r²SCAN+rVV10 gave the saddles' heights over their two ends within 0.008 eV of this program's on average (1.0% of their mean size), and 0.04 eV at worst."], "search": "The learned potential PET-MAD relaxed 56 starts, and then 32 changes to the lowest. Another learned potential relaxed the lowest again. DFT relaxed 3 of the proposed structures.", "reaction": "H2O(g) → O* + H2(g)", "its_energy_eV": {"covered": {"rev-vdW-DF2": -1.36, "r²SCAN+rVV10": -1.45, "optB88-vdW": -1.41, "RPBE": -0.86, "range": "0.59 eV, 46% of their mean size (0.09 eV without RPBE)", "signs": "agree"}, "clean": {"rev-vdW-DF2": -1.82, "r²SCAN+rVV10": -1.92, "optB88-vdW": -1.91, "RPBE": -1.41}}, "rise_from_the_clean_face_eV": {"rev-vdW-DF2": 0.47, "r²SCAN+rVV10": 0.46, "optB88-vdW": 0.5, "RPBE": 0.55, "range": "0.09 eV, 18% of their mean size (0.04 eV without RPBE)", "signs": "agree"}, "in_rev-vdW-DF2": {"bonded": "O to 3 Mo", "bonded_on_the_clean_face": "O to 3 Mo", "bonds_to_the_slab_Å": {"O1–Mo(s)": [2.0, 2.04, 2.06]}, "bader_charge_e": -1.03, "work_function_eV": {"the_layer_alone": 5.43, "with_it": 5.58}, "wavenumbers_cm-1": "386 403 509", "to_the_nearest_spectators_Å": ["O1–O(l) 2.70", "O1–O(l) 2.73", "O1–O(l) 3.36"], "structure_Å": "O1 0.00 0.00 1.02; Mo(s) -0.27 -1.67 -0.05; Mo(s) -1.36 0.96 -0.17; Mo(s) 1.37 0.97 -0.18; O(l) 2.70 -0.01 0.99; O(l) -2.73 -0.08 0.98; O(l) -0.80 -3.27 1.04"}, "run_times": ["a search for a fragment's layers with the learned potential PET-MAD (89 atoms): 1,288 s on 16 vCPUs (AMD EPYC).", "anneals by molecular dynamics, and relaxations with a learned potential, and not DFT (73 atoms): 126 s on one shared H100.", "relaxations with a learned potential, and not DFT, 2 runs (73 to 74 atoms): 1 to 2 s each on one shared H100.", "rev-vdW-DF2 relaxation of a slab in our DFT code, 8 runs (73 to 74 atoms): 36 to 105 s each on 16 vCPUs (AMD EPYC).", "rev-vdW-DF2 single point on a slab in our DFT code, with a search for lower electronic states, 4 runs (73 to 74 atoms): 16 to 257 s each on 16 vCPUs (AMD EPYC).", "a search for a fragment's poses with the learned potential PET-MAD (65 atoms): 39 s on 16 vCPUs (AMD EPYC).", "a search for a fragment's poses among spectators with the learned potential PET-MAD (74 atoms): 87 s on 16 vCPUs (AMD EPYC).", "r²SCAN+rVV10 single point on a slab in our DFT code, with a search for lower electronic states, 2 runs (73 to 74 atoms): 93 to 96 s each on 16 vCPUs (AMD EPYC).", "optB88-vdW single point on a slab in our DFT code, with a search for lower electronic states, 2 runs (73 to 74 atoms): 29 to 31 s each on 16 vCPUs (AMD EPYC).", "RPBE single point on a slab in our DFT code, with a search for lower electronic states, 2 runs (73 to 74 atoms): 29 to 44 s each on 16 vCPUs (AMD EPYC).", "rev-vdW-DF2 force constants of an adsorbate by finite differences in our DFT code (74 atoms): 60 s on 16 vCPUs (AMD EPYC)."]}